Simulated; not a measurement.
{"material": "amorphous SiO₂/largely crystalline HfO₂ with an oxide layer of 75% V and 25% Lu", "family": "dipole layers between amorphous silica and largely crystalline hafnia", "design": {"dopant": "Lu", "codopant": "V", "share": 75}, "added_cations_1e14_per_cm2": {"Lu": 1.81, "V": 5.44}, "method": "Learned potentials made this structure. NEP89 quenched the two films, and PET-MAD relaxed them, and then, with every mass set to 25 u, melted the middle of the stack at 5000 K, held it at 3200 K for 4.5 ps, cooled it to 1400 K in 9 ps and then to 100 K, and relaxed it. r²SCAN at 500 eV (PAW, Γ point, dipole correction) then relaxed it for up to 12 steps, towards 0.12 eV/Å. Atoms tagged 0 stayed where the potentials put them, and those tagged 2 moved as one body. The undoped stacks' and crystalline oxides' values were calculated beforehand in the DFT code, with the same PAW files. A threshold shift is the vacuum step of a blank, which is the same stack with a layer of HfO₂, less this stack's.", "check_against_measurements": "This method missed its check: for six elements, differences between mean shifts were 0.32 V off, where 0.25 was allowed and predicting no change gives 0.44. That supports a large change's direction, and not its size. The other quantities are unchecked. No measured shift was compared for Lu. No measured shift was compared for V.", "limits": "There is no silicon channel, gate metal or fixed charge, and the layer was put at the interface by hand. The potentials have no explicit long-range electrostatics. PET-MAD's energies favour large dipoles more than r²SCAN's do, so it probably exaggerates differences between layers. The slab's free faces can set its gap. The melt's height is fixed by an assumed volume for each oxide, which the added thickness mostly repeats.", "note": "This is one small glass. Its step scatters from glass to glass by 0.6 to 1.2 V, depending on the layer, so only the mean of many is a prediction. A state's shares are as the DFT code divides it among the atoms, and another division would give other shares.", "zero_of_the_shifts": "The blank only adds HfO₂ to HfO₂, which should shift nothing, yet its vacuum step lies 0.26 ± 0.05 V from that of the stack with no layer, for an unknown cause. So the zero of these shifts is unsure by about that much, and those from the blank were mostly more negative than the measured ones. This layer's mean shift is negative from the blank and positive from the stack with no layer, so the calculation doesn't show which way it moves a threshold.", "threshold_shift_of_all_cells_V": {"mean": -0.112, "standard_error": 0.066, "cells": 127, "mean_from_the_stack_with_no_layer": 0.15}, "r2SCAN": {"vacuum_step_hafnia_less_silica_eV": -1.307, "slab_gap_eV": 2.317, "highest_filled_state_shares": {"Si": 0.0, "O": 0.95, "Hf": 0.05, "V": 0.0, "Lu": 0.0}, "lowest_empty_state_shares": {"Si": 0.0, "O": 0.26, "Hf": 0.02, "V": 0.72, "Lu": 0.0}, "threshold_shift_V": -0.525, "largest_force_left_eV_per_angstrom": 0.051, "dopants": {"Lu": {"effective_coordination_number": 5.75, "oxygen_bond_angstrom": 2.228, "share_of_its_oxygens_on_Si": 0.0, "share_of_its_oxygens_on_Hf": 0.5}, "V": {"effective_coordination_number": 3.58, "oxygen_bond_angstrom": 1.705, "share_of_its_oxygens_on_Si": 0.1, "share_of_its_oxygens_on_Hf": 0.35}}, "Si_O_Si_bridges": 47, "oxygens_on_one_Si": 2, "O_O_bonds": 0}, "structure_from_the_learned_potentials": {"cell_angstrom": [10.5, 10.5, 30.0], "elements": "Si O O O O Si O Si O O O O O O O O Si O O O O Si Si O Si Si Si Si O O O O O O O O O Si O O O Si Si O O O Si O Si Si Si Si O O Si O O O O O O O Si Si O O Si Si O Si O O Hf O O O Hf O O Hf O Hf Hf Hf O O O Hf Hf Hf O O O O O O O O O O O Hf O Hf Hf O O O Hf Hf O Hf O Hf O O O O O Hf Hf O O O O O Hf O O O O Hf Hf O Hf O O O O O O O Hf Hf V V V V O O O O O V O O O O O O O Lu O Lu O O O V O O", "tags": "11111001100110100000000001110111011111111100100110011011011010110000000121211111112121121212121212212222112111111121222221222111221221112222122211111111111111111111111111", "positions_angstrom": [[1.35, 9.49, 11.534], [5.925, 3.559, 11.123], [7.913, 10.391, 12.984], [1.682, 7.887, 11.52], [3.901, 0.223, 10.214], [8.188, 0.898, 6.893], [1.486, 5.811, 5.244], [3.451, 0.95, 11.571], [10.223, 6.328, 12.154], [5.612, 6.841, 7.24], [10.018, 4.666, 8.503], [8.22, 3.352, 9.869], [9.644, 4.368, 13.716], [2.063, 1.444, 7.864], [8.616, 9.065, 10.558], [3.98, 1.221, 5.915], [5.26, 0.381, 6.486], [0.76, 6.857, 7.559], [5.217, 0.581, 8.087], [10.128, 4.132, 5.997], [8.543, 2.496, 7.22], [6.962, 6.324, 8.039], [1.515, 7.2, 6.153], [6.756, 0.891, 6.081], [4.861, 9.972, 9.195], [1.202, 6.31, 11.443], [9.44, 2.387, 10.342], [7.915, 1.331, 13.778], [9.312, 0.175, 5.919], [2.712, 2.409, 11.356], [7.907, 5.196, 11.746], [2.167, 5.156, 12.104], [3.102, 7.544, 6.367], [10.415, 9.768, 12.248], [4.192, 3.719, 13.014], [2.511, 10.336, 12.317], [6.223, 9.422, 9.845], [10.376, 3.053, 13.129], [1.294, 10.245, 10.086], [10.428, 1.835, 9.189], [6.631, 5.477, 9.414], [5.467, 2.796, 12.491], [1.259, 4.335, 5.957], [4.125, 8.691, 8.502], [1.303, 5.874, 9.885], [7.865, 5.227, 7.174], [2.407, 1.551, 6.234], [2.602, 0.462, 15.103], [8.951, 5.607, 12.917], [0.943, 5.465, 8.38], [9.067, 4.085, 7.252], [7.698, 9.159, 9.218], [4.831, 1.301, 12.345], [0.387, 9.993, 7.783], [8.928, 10.156, 11.722], [9.476, 1.835, 13.69], [1.448, 0.438, 5.538], [8.768, 1.087, 10.99], [1.46, 3.05, 13.496], [7.754, 7.709, 8.472], [10.295, 3.134, 11.5], [8.077, 10.421, 8.238], [7.17, 4.418, 10.529], [2.638, 3.634, 12.488], [0.643, 8.482, 5.6], [5.111, 9.277, 6.162], [0.287, 9.986, 6.16], [4.492, 8.036, 7.045], [2.027, 2.975, 5.5], [0.948, 0.635, 8.784], [1.867, 4.512, 7.46], [1.416, 4.488, 19.234], [8.55, 9.758, 23.218], [6.652, 4.479, 19.133], [4.669, 9.751, 24.704], [6.098, 2.771, 20.901], [10.261, 0.988, 20.599], [2.889, 2.641, 17.301], [8.864, 9.809, 21.096], [2.389, 6.26, 19.408], [4.466, 2.727, 15.364], [5.007, 8.028, 20.607], [0.715, 0.997, 24.314], [2.324, 9.754, 19.432], [7.434, 1.009, 22.934], [9.261, 4.616, 18.934], [6.139, 9.711, 20.852], [5.966, 1.004, 24.328], [7.651, 6.321, 19.295], [3.307, 6.242, 23.223], [3.656, 0.909, 19.236], [1.86, 9.744, 24.742], [6.163, 6.315, 20.752], [4.669, 6.246, 24.705], [3.637, 6.285, 21.022], [1.861, 6.242, 24.742], [0.92, 6.236, 20.943], [7.114, 6.258, 24.756], [1.864, 2.743, 24.741], [8.92, 8.025, 19.192], [4.719, 4.502, 22.74], [0.717, 7.995, 24.319], [4.715, 0.999, 22.742], [0.716, 4.494, 24.318], [2.358, 2.625, 19.367], [3.594, 2.837, 20.998], [4.672, 2.754, 24.697], [4.79, 0.498, 16.771], [7.551, 2.685, 19.436], [10.305, 7.974, 20.645], [2.438, 6.253, 17.272], [5.014, 0.994, 20.66], [3.855, 8.207, 18.939], [10.401, 4.496, 20.692], [9.962, 1.009, 22.731], [1.281, 7.92, 15.237], [9.966, 8.003, 22.735], [4.719, 7.994, 22.746], [9.919, 9.758, 24.689], [5.966, 4.504, 24.33], [8.552, 6.258, 23.223], [6.421, 8.03, 18.916], [7.437, 8.006, 22.938], [7.115, 2.755, 24.75], [7.112, 9.755, 24.747], [8.853, 6.155, 21.0], [5.079, 4.542, 20.561], [9.861, 0.487, 16.447], [2.188, 0.994, 22.926], [9.92, 6.252, 24.696], [8.841, 2.793, 20.998], [8.55, 2.758, 23.219], [3.305, 9.745, 23.225], [7.538, 1.081, 15.324], [7.659, 9.737, 19.448], [3.585, 9.671, 21.112], [9.964, 4.506, 22.734], [2.192, 7.993, 22.933], [7.437, 4.511, 22.939], [2.188, 4.494, 22.928], [0.872, 2.703, 20.897], [9.922, 2.754, 24.691], [5.968, 8.002, 24.332], [3.305, 2.746, 23.22], [2.389, 9.294, 15.72], [3.649, 1.529, 16.138], [9.455, 4.172, 17.23], [8.399, 0.879, 16.857], [8.097, 6.321, 14.111], [0.858, 9.753, 20.889], [2.287, 5.208, 15.037], [6.87, 2.494, 13.282], [0.202, 3.218, 17.177], [1.382, 6.269, 15.914], [8.18, 2.836, 17.271], [7.881, 5.904, 17.115], [2.147, 9.624, 17.31], [10.344, 5.592, 16.324], [8.914, 0.972, 19.017], [5.653, 5.391, 15.706], [1.266, 7.95, 19.192], [5.378, 8.979, 17.192], [3.868, 8.564, 15.662], [3.856, 4.544, 16.572], [1.173, 0.985, 19.106], [6.432, 1.023, 19.162], [6.556, 7.873, 15.814], [7.066, 6.318, 15.635], [3.955, 4.696, 18.861], [7.523, 9.935, 17.371]]}, "structure_after_r2SCAN": {"cell_angstrom": [10.5, 10.5, 30.0], "elements": "Si O O O O Si O Si O O O O O O O O Si O O O O Si Si O Si Si Si Si O O O O O O O O O Si O O O Si Si O O O Si O Si Si Si Si O O Si O O O O O O O Si Si O O Si Si O Si O O Hf O O O Hf O O Hf O Hf Hf Hf O O O Hf Hf Hf O O O O O O O O O O O Hf O Hf Hf O O O Hf Hf O Hf O Hf O O O O O Hf Hf O O O O O Hf O O O O Hf Hf O Hf O O O O O O O Hf Hf V V V V O O O O O V O O O O O O O Lu O Lu O O O V O O", "tags": "11111001100110100000000001110111011111111100100110011011011010110000000121211111112121121212121212212222112111111121222221222111221221112222122211111111111111111111111111", "positions_angstrom": [[1.442, 9.516, 11.527], [6.043, 3.619, 11.195], [8.063, 10.404, 13.061], [1.854, 7.93, 11.463], [3.936, 0.225, 10.238], [8.188, 0.898, 6.893], [1.486, 5.811, 5.244], [3.547, 0.987, 11.594], [10.43, 6.34, 12.101], [5.612, 6.841, 7.24], [10.018, 4.666, 8.503], [8.284, 3.37, 9.917], [9.743, 4.383, 13.664], [2.063, 1.444, 7.864], [8.619, 9.094, 10.572], [3.98, 1.221, 5.915], [5.26, 0.381, 6.486], [0.76, 6.857, 7.559], [5.217, 0.581, 8.087], [10.128, 4.132, 5.997], [8.543, 2.496, 7.22], [6.962, 6.324, 8.039], [1.515, 7.2, 6.153], [6.756, 0.891, 6.081], [4.861, 9.972, 9.195], [1.396, 6.347, 11.393], [9.509, 2.404, 10.355], [8.137, 1.373, 13.803], [9.312, 0.175, 5.919], [2.848, 2.46, 11.368], [8.044, 5.29, 11.74], [2.397, 5.224, 12.053], [3.102, 7.544, 6.367], [10.492, 9.708, 12.23], [4.334, 3.702, 13.068], [2.563, 10.4, 12.334], [6.226, 9.418, 9.837], [10.533, 3.107, 13.07], [1.338, 10.277, 10.086], [10.427, 1.836, 9.157], [6.683, 5.489, 9.432], [5.612, 2.791, 12.529], [1.259, 4.335, 5.957], [4.125, 8.691, 8.502], [1.404, 5.867, 9.852], [7.865, 5.227, 7.174], [2.407, 1.551, 6.234], [3.335, 0.69, 15.104], [9.156, 5.668, 12.863], [0.943, 5.465, 8.38], [9.067, 4.085, 7.252], [7.705, 9.162, 9.225], [4.953, 1.309, 12.337], [0.387, 9.993, 7.783], [9.007, 10.155, 11.745], [9.693, 1.844, 13.597], [1.448, 0.438, 5.538], [8.872, 1.101, 11.036], [1.601, 3.183, 13.483], [7.754, 7.709, 8.472], [10.442, 3.169, 11.441], [8.077, 10.421, 8.238], [7.267, 4.473, 10.566], [2.808, 3.697, 12.484], [0.643, 8.482, 5.6], [5.111, 9.277, 6.162], [0.287, 9.986, 6.16], [4.492, 8.036, 7.045], [2.027, 2.975, 5.5], [0.948, 0.635, 8.784], [1.867, 4.512, 7.46], [2.173, 4.731, 19.262], [9.362, 10.021, 23.237], [7.42, 4.737, 19.17], [5.481, 10.014, 24.723], [6.887, 3.027, 20.927], [11.023, 1.241, 20.611], [3.581, 2.877, 17.341], [9.65, 10.07, 21.111], [3.149, 6.502, 19.438], [5.14, 2.973, 15.392], [5.787, 8.286, 20.626], [1.527, 1.26, 24.334], [3.085, 10.008, 19.462], [8.246, 1.272, 22.954], [10.017, 4.889, 18.922], [6.925, 9.976, 20.862], [6.778, 1.267, 24.348], [8.416, 6.581, 19.309], [4.119, 6.505, 23.243], [4.406, 1.172, 19.28], [2.672, 10.007, 24.762], [6.952, 6.577, 20.782], [5.481, 6.509, 24.725], [4.425, 6.551, 21.038], [2.673, 6.505, 24.762], [1.706, 6.485, 20.969], [7.926, 6.521, 24.776], [2.676, 3.006, 24.761], [9.693, 8.282, 19.215], [5.531, 4.765, 22.76], [1.529, 8.258, 24.338], [5.527, 1.262, 22.762], [1.528, 4.758, 24.337], [3.105, 2.866, 19.417], [4.386, 3.116, 21.013], [5.484, 3.017, 24.717], [5.476, 0.76, 16.829], [8.316, 2.941, 19.461], [11.082, 8.226, 20.666], [3.055, 6.45, 17.292], [5.796, 1.257, 20.674], [4.622, 8.477, 18.942], [11.168, 4.752, 20.702], [10.774, 1.272, 22.75], [1.969, 8.156, 15.263], [10.778, 8.266, 22.755], [5.531, 8.257, 22.765], [10.731, 10.021, 24.708], [6.778, 4.767, 24.35], [9.364, 6.521, 23.243], [7.184, 8.28, 18.947], [8.249, 8.269, 22.957], [7.927, 3.018, 24.77], [7.924, 10.018, 24.767], [9.647, 6.408, 21.011], [5.859, 4.806, 20.575], [10.421, 0.832, 16.297], [3.0, 1.257, 22.946], [10.732, 6.515, 24.716], [9.628, 3.058, 21.008], [9.362, 3.022, 23.239], [4.117, 10.008, 23.244], [7.942, 1.281, 15.404], [8.439, 9.988, 19.463], [4.375, 9.918, 21.127], [10.776, 4.769, 22.754], [3.004, 8.256, 22.953], [8.249, 4.774, 22.959], [3.0, 4.757, 22.948], [1.649, 2.951, 20.93], [10.734, 3.017, 24.71], [6.78, 8.265, 24.352], [4.117, 3.009, 23.239], [3.08, 9.528, 15.755], [4.333, 1.765, 16.171], [10.195, 4.394, 17.23], [8.986, 1.157, 16.837], [8.487, 6.522, 14.066], [1.64, 10.011, 20.919], [2.974, 5.452, 15.009], [7.029, 2.462, 13.284], [0.932, 3.432, 17.247], [2.052, 6.491, 15.897], [8.884, 3.096, 17.265], [8.57, 6.195, 17.12], [2.814, 9.891, 17.336], [11.005, 5.762, 16.226], [9.663, 1.225, 19.022], [6.269, 5.653, 15.803], [2.04, 8.202, 19.228], [6.087, 9.246, 17.255], [4.55, 8.789, 15.742], [4.498, 4.78, 16.604], [1.922, 1.235, 19.126], [7.183, 1.292, 19.156], [7.202, 8.147, 15.841], [7.675, 6.579, 15.683], [4.718, 4.99, 18.871], [8.244, 10.155, 17.401]]}, "run_times": ["melt and quench of 2 cells with the learned potential PET-MAD, 64 runs (170 atoms): 2,165 to 5,495 s each on 4 vCPUs (AMD EPYC, Intel Xeon).", "r²SCAN relaxation, 128 runs (170 atoms): 115 to 897 s each on 16 vCPUs (AMD EPYC, Intel Xeon).", "HSE06 single point, 4 runs (170 atoms): 672 to 1,406 s each on 16 vCPUs (AMD EPYC, Intel Xeon)."]}